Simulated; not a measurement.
{"formula": "Sc3In", "space_group": "P6_3/mmc", "property": "sound speeds, the Debye temperature, and rough estimates of the thermal conductivity", "method": {"name": "Christoffel's equation for sound, starting from the crystal as relaxed in r²SCAN+D4", "program": "dft", "run_in": "r²SCAN+D4", "by_quantity": ["Debye temperature, longitudinal speed of sound, transverse speed of sound: r²SCAN+D4, from the elastic constants"], "in_general": "The elastic constants, from strained cells in the ground state's own method, give the speeds and the Debye temperature. Cahill's model gives the conductivity of a glass, and Slack's formula a rough one for the crystal, with no scattering calculated and the anharmonicity guessed from Poisson's ratio. In our test on 51 measured crystals, with r²SCAN's elastic constants, Slack's was typically off by a factor of 2.6, either way. The ground state's own program gives the stresses. Our own scripts fit the elastic constants to them, and apply the published formulas."}, "structure": {"cell": {"a": 6.381, "c": 5.198}, "sites": [["Sc", "6h", 0.8307, 0.6614, 0.25], ["In", "2c", "1/3", "2/3", 0.25]], "relaxed_in": "r²SCAN+D4", "starting_structure": "a measured one from the Crystallography Open Database"}, "values": {"longitudinal_sound_speed_of_a_polycrystal_in_km/s": 5.3, "shear_sound_speed_of_a_polycrystal_in_km/s": 3.11, "Debye_mean_of_the_sound_speeds_in_km/s": 3.44, "highest_sound_speed_in_any_direction_in_km/s": 5.51, "lowest_sound_speed_in_any_direction_in_km/s": 2.88, "acoustic_impedance_of_a_polycrystal_in_MRayl": 24.0, "Debye_temperature_from_the_elastic_constants_in_K": 361, "least_lattice_thermal_conductivity_at_300_K_by_Cahill's_model_in_W/(m_K)": 0.73, "lattice_thermal_conductivity_at_300_K_by_Slack's_formula_in_W/(m_K)": null}, "notes_on_the_results": {"notes": ["Sound, from the elastic constants by the DFT code's r²SCAN+D4: in a polycrystal 5.30 km/s lengthwise and 3.11 in shear, from a bulk modulus of 68.9 GPa, a shear modulus of 43.8 GPa and a density of 4.52 g/cm³. Its acoustic impedance is 24.0 MRayl.", "The three waves' speeds in km/s are 5.21, 3.24 and 2.88 along a; 5.51, 3.24 and 3.24 along c. Over all directions they range from 2.88 to 5.51.", "Debye temperature: 361 K, from a mean speed of 3.44 km/s, which is over the single crystal's directions and weights the slowest waves most.", "Cahill's model gives 0.73 W/(m K) at 300 K for the conductivity that its lattice would have as a glass, which is roughly the least that it could have.", "In r²SCAN+D4 it is a metal, whose electrons carry and scatter heat, so Slack's estimate is left out.", "A scan of these strained cells with the program dftd4 found no sharp step in D4."]}, "run_times": {"this_calculation": ["r²SCAN+D4 relaxation in a fixed cell for the elastic constants, 5 runs (8 atoms, 1,573 k-points, spin-polarised): from 42 s (3 steps) to 5.0 min (4 steps) on 16 vCPUs, summing to 11 min.", "dftd4, D4 dispersion coefficients under strain (8 atoms): 2 s on 4 vCPUs (Intel Xeon).", "Together these used 2.9 vCPU-hours."]}}